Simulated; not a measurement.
{"formula": "Ba2TaN3", "space_group": "Cmcm", "property": "effective masses", "method": {"name": "r²SCAN without spin–orbit coupling or phonons, as the bare bands' conductivity masses, averaged over each edge's carriers at 300 K", "program": "The DFT code and BoltzTraP2 26.3.1", "known_error": "We have no test on bands as narrow as its holes', whose masses depend strongly on the functional, and whose real carriers often hop as small polarons, while in our tests the electrons' masses of 12 semiconductors were 8% off HSE06's."}, "notes": ["A carrier's mass is the harmonic mean over directions.", "The distance to the next band is the least at one k-point, among the states within 0.1 eV of the edge.", "Coordinates of k are in the reciprocal axes of the conventional cell.", "The remaining notes are on the crystal's structure and ground state.", "One of its competing phases is an azide, and r²SCAN makes azides too stable beside N₂. So an azide can seem stable though the real one would release energy by giving off N₂.", "The gap in r²SCAN is typically 20 to 30% too narrow, by our tests."], "structure": {"cell": {"a": 12.112, "b": 6.783, "c": 6.166}, "sites": [["Ba", "8g", 0.154, 0.2842, 0.25], ["Ta", "4c", 0, 0.8219, 0.25], ["N", "4a", 0, 0, 0], ["N", "8g", 0.1348, 0.672, 0.25]], "relaxed_in": "r²SCAN", "starting_structure": "a guess, made by putting other elements into another crystal's structure, and relaxing or resizing it with learned potentials"}, "values": {"electron_mass_mₑ": 0.68, "electron_masses_by_direction_mₑ": {"along a": 0.55, "along c": 0.7, "along b": 0.88}, "electron_density_of_states_mass_mₑ": 0.69, "effective_density_of_conduction_states_at_300_K_per_cm3": 1.5e+19, "conduction_bottom_at": "Γ", "distance_to_the_next_conduction_band_eV": 0.26, "hole_mass_mₑ": 3.9, "hole_masses_by_direction_mₑ": {"along a": 2.0, "along c": 5.9, "along b": 10}, "hole_density_of_states_mass_mₑ": 7.9, "effective_density_of_valence_states_at_300_K_per_cm3": 5.6e+20, "valence_top_at": "near k = (0, 0.22, 0.08)", "distance_to_the_next_valence_band_eV": 0.0}, "ground_state": {"method": "r²SCAN", "program": "dft", "energy_above_hull_meV_per_atom": 35, "magnetic_order": "none"}, "notes_on_the_results": {"notes": ["The remaining notes are on the crystal's structure and ground state.", "The crystal lies 35 meV per atom above another structure of this formula, one from the Materials Project in space group C2/c."]}, "run_times": {"this_property": ["r²SCAN single point with band energies, 2 runs (12 atoms, 36 k-points): 6 s (bands at 1 k-point) and 15 s (bands at 45 k-points) on 4 vCPUs (AMD EPYC).", "r²SCAN single point with band energies, 4 runs (12 atoms, 36 k-points): from 9 s (bands at 248 k-points) to 13 s (bands at 320 k-points) on 16 vCPUs (AMD EPYC), summing to 45 s.", "BoltzTraP2, band interpolation and Boltzmann transport (12 atoms, 6 bands, 501 irreducible k-points): 6 s on 4 vCPUs (Intel Xeon).", "Together these used 14 vCPU-minutes."]}}